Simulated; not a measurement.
{"formula": "Mg2Ge", "space_group": "Fm-3m", "property": "lattice thermal conductivity", "of": {"temperature_K": 300}, "method": {"name": "the phonons' Boltzmann equation with three-phonon, four-phonon and isotope scattering, and wave-like tunnelling between branches, on forces from r²SCAN", "program": "The DFT code, phono3py 4.13 and FourPhonon 1.3, with our own scripts for the force constants", "known_error": "In our test of r²SCAN near 300 K on 44 crystals that are bonded in three dimensions, it lay typically 13% above single crystals' measured values and 50% above polycrystals', and one in ten was off by a factor of 2."}, "notes": ["The conductivity is a mean over directions, for the perfect lattice as it is at 0 K, whether or not that survives to this temperature.", "The force constants were fitted to the forces in 70 randomly displaced supercells, with Born charges found by perturbation theory with r²SCAN.", "The strongest bonds set the cubic forces' share, which says little of a loosely held atom.", "The carriers' medians are weighted by the heat that each mode carries, and that of the free path needn't be the product of the other two. These medians follow whichever modes still carry the heat, so more scattering can raise them.", "Branches are counted from the lowest at each wavevector.", "The phonons' mesh has 4,913 wavevectors, and a listed mode's share of the heat is that of all its equivalent wavevectors together. The modes nearest Γ also stand for the longer waves that the mesh misses, so their shares, and those of the lowest frequencies, depend on the mesh.", "Tunnelling between branches is in the conductivity, and is left out of the shares of the heat and of the medians. Tunnelling isn't calculated again for any figure in grains, with one isotope or without four-phonon scattering.", "The grains' walls are taken to scatter every phonon.", "Wavevectors q are in the reciprocal axes of the conventional cell."], "caution": "The crystal's structure or ground state is in some doubt; see the notes after the results.", "structure": {"cell": {"a": 6.367}, "sites": [["Mg", "8c", 0.25, 0.25, 0.25], ["Ge", "4a", 0, 0, 0]], "relaxed_in": "r²SCAN", "starting_structure": "a measured one from the Crystallography Open Database"}, "values": {"conductivity_W_per_m_K": 10, "isotopically_pure_conductivity_W_per_m_K": 11, "conductivity_in_100_nm_grains_W_per_m_K": 7.2, "lattice_thermal_diffusivity_mm2_per_s": 5.6, "isochoric_heat_capacity_MJ_per_m3_K": 1.78, "heat_carriers": {"median_free_path_nm": 14, "median_speed_km_per_s": 2.8, "median_lifetime_ps": 5.1, "percent_of_heat_capacity_that_carries_half_the_heat": 4.7}, "frequency_below_which_heat_is_carried_cm-1": {"50%": 102, "90%": 219}, "percent_of_heat_by_frequency_cm-1": {"0 to 25": 10, "25 to 50": 12, "50 to 75": 14, "75 to 100": 13, "100 to 125": 14, "125 to 150": 6, "150 to 175": 4, "175 to 200": 9, "200 to 225": 10, "225 to 250": 5, "over 250": 2}, "percent_of_heat_by_branch": {"1": 20, "2": 26, "3": 25, "4": 5, "5": 8, "6": 10, "7 to 9": 6}, "modes_that_carry_the_most_heat": [{"branch": 2, "at": "q = (1/17, 1/17, 1/17)", "equivalent_wavevectors": 8, "frequency_cm-1": 21, "speed_km_per_s": 3.8, "lifetime_ps": 140, "percent_of_heat": 3.9}, {"branch": 1, "at": "q = (1/17, 1/17, 1/17)", "equivalent_wavevectors": 8, "frequency_cm-1": 21, "speed_km_per_s": 3.8, "lifetime_ps": 140, "percent_of_heat": 3.9}, {"branch": 3, "at": "q = (1/17, 1/17, 1/17)", "equivalent_wavevectors": 8, "frequency_cm-1": 32, "speed_km_per_s": 6.0, "lifetime_ps": 44, "percent_of_heat": 3.1}, {"branch": 3, "at": "q = (2/17, 0, 0)", "equivalent_wavevectors": 6, "frequency_cm-1": 38, "speed_km_per_s": 6.0, "lifetime_ps": 58, "percent_of_heat": 2.9}, {"branch": 3, "at": "q = (3/17, 1/17, 1/17)", "equivalent_wavevectors": 24, "frequency_cm-1": 61, "speed_km_per_s": 5.7, "lifetime_ps": 17, "percent_of_heat": 2.3}, {"branch": 2, "at": "q = (2/17, 2/17, 0)", "equivalent_wavevectors": 12, "frequency_cm-1": 35, "speed_km_per_s": 3.8, "lifetime_ps": 50, "percent_of_heat": 1.6}, {"branch": 3, "at": "q = (2/17, 2/17, 0)", "equivalent_wavevectors": 12, "frequency_cm-1": 52, "speed_km_per_s": 5.7, "lifetime_ps": 19, "percent_of_heat": 1.4}, {"branch": 3, "at": "q = (4/17, 2/17, 0)", "equivalent_wavevectors": 24, "frequency_cm-1": 80, "speed_km_per_s": 5.2, "lifetime_ps": 13, "percent_of_heat": 1.3}], "heat_capacity_weighted_anharmonic_linewidth_percent_of_frequency": 1.2, "cubic_forces_at_classical_thermal_displacements_percent_of_harmonic": 20, "four_phonon_percent_of_heat_carrying_phonons_scattering": 8, "tunnelling_percent_of_conductivity": 2}, "measured": ["Measured: thermal conductivity 13 W/(m K) (298 K, undoped).", "Measured: thermal conductivity 6.6 W/(m K) (antifluorite, lattice part)."], "ground_state": {"method": "r²SCAN", "program": "dft", "energy_above_hull_meV_per_atom": 0, "magnetic_order": "none"}, "notes_on_the_results": {"notes": ["The conductivity would be 9% higher without four-phonon scattering, and 1% lower in the relaxation-time approximation.", "Our own correction for the longest sound waves, which phono3py's mesh samples poorly, gives 8% of the conductivity.", "A separate calculation of its harmonic spectrum, by frozen waves, found no imaginary mode at its own wavevectors.", "The remaining notes are on the crystal's structure and ground state.", "In r²SCAN, a gap as narrow as this crystal's is often half the real one, or less."]}, "run_times": {"this_property": ["Drawing of randomly displaced supercells: 1 s on 4 vCPUs (AMD EPYC).", "r²SCAN single point, 66 runs: from 20 s (18 atoms, 24 k-points) to 69 s (27 atoms, 16 k-points) on 4 vCPUs, summing to 43 min.", "r²SCAN single point, 8 runs (30 atoms): from 14 s (16 k-points) to 75 s (30 k-points) on 16 vCPUs, summing to 3.9 min.", "r²SCAN DFPT permittivity and Born charges with their ground state (3 atoms, 6×6×6 k-mesh, 8×8×8 k-mesh for the field's response in a reduced basis): 30 s on 4 vCPUs (Intel Xeon).", "phono3py and FourPhonon, phonon Boltzmann transport with three-phonon scattering and randomly sampled four-phonon processes, after a fit of force constants to given forces (3 atoms, 4,913 three-phonon q-points): 98 s on 16 vCPUs (AMD EPYC).", "Together these used 4.4 vCPU-hours."]}}